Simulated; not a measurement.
{"formula": "Ag2Zn7Al2", "space_group": "C2/m", "property": "optical response and colour of a metal", "method": {"name": "r²SCAN", "program": "dft", "known_error": "In our tests on 21 metals, its reflectance near 633 nm missed the measured one by 4 percentage points in the median, but by 19 to 28 in copper, TiN and AuAl₂, and in an earlier test by 38 in VN."}, "notes": ["The spectrum is that of independent particles, without local fields or spin–orbit coupling. The free electrons' damping isn't calculated, but taken as 0.1 eV. The transitions between bands are smeared by 0.1 eV, and their lifetimes, which would smooth peaks and dips, are left out.", "A reflectance is a flat surface's at normal incidence, and the colour is that of its mirror reflection in daylight. They and ε are means over polarisations. The film is free-standing and has that mean ε, and the sunlight is AM1.5G. The sphere is far smaller than the wavelength, and a value for a range is a mean over photon energy.", "The lowest plasmon is taken as the first energy at which ε₁ rises through zero with an ε₂ under 2, or under 5 if that zero is sharp. The strongest peak of energy loss can lie far higher. Over 8 eV ε₁ often grazes zero, so the plasmon can be many eV wide, and another zero could have counted. Its energy hasn't been tested against measurement."], "structure": {"cell": {"a": 6.542, "b": 8.333, "c": 6.555, "beta": 104.27}, "sites": [["Ag", "4i", 0.3945, 0, 0.1899], ["Zn", "2a", 0, 0, 0], ["Zn", "4i", 0.2024, 0, 0.5385], ["Zn", "8j", 0.1758, 0.2751, 0.1598], ["Al", "4h", 0, 0.274, 0.5]], "relaxed_in": "r²SCAN", "starting_structure": "a calculated one from the Alexandria database"}, "values": {"unscreened_plasma_energy_of_free_electrons_eV": 6.23, "least_unscreened_plasma_energy_over_polarisations_eV": 5.57, "polarisation_of_plasmon_and_onset": "in the direction in which the crystal conducts best", "lowest_plasmon_eV": 12.33, "interband_onset_eV": null, "reflectance_percent": {"450 nm": 77, "550 nm": 75, "633 nm": 75, "650 nm": 75}, "permittivity_at_633_nm": {"ε1": -23, "ε2": 34}, "interband_ε2": {"0.5 eV": 72, "0.75 eV": 75, "1 eV": 61, "1.25 eV": 58, "1.5 eV": 52, "2 eV": 33, "3 eV": 13, "5 eV": 2.4}, "plasmonic_quality_−ε1/ε2_at_633_nm": 0.66, "colour_CIELAB": {"L*": 89, "a*": 0, "b*": -1, "C*": 2}, "sunlight_absorbed_by_an_opaque_piece_percent": 24, "daylight_through_a_10_nm_film_percent": 11, "width_of_hyperbolic_range_eV": 0.0, "absorption_of_a_small_sphere_in_water_um2_per_um3": {"400 to 700 nm": 7.1, "700 to 1350 nm": 2.4}, "mean_interband_ε2_from_800_to_2500_nm": 63}, "ground_state": {"method": "r²SCAN", "program": "dft", "energy_above_hull_meV_per_atom": 68, "magnetic_order": "none"}, "notes_on_the_results": {"notes": ["The free electrons' plasma energy is 6.23 eV (6.9 at 30° from a, 6.1 along b and 5.6 at 16° from c). The plasmon is given for light polarised in the direction in which the crystal conducts best. With the transitions between bands, the lowest plasmon lies at 12.33 eV, where that polarisation's ε₁ rises through zero and ε₂, with the free electrons' part, is 0.97.", "For light polarised in the direction in which the crystal conducts best, the ε₂ of the transitions between bands is already over 1 at 0.3 eV, the lowest energy that is looked at, so no onset is given. A clear window, in which it stays under 1 just above the plasmon, is looked for only where the plasmon lies under 5 eV.", "At 633 nm, by axis, ε is −36 + 30i at 27° from a, −17 + 38i at 13° from c and −15 + 34i along b. Depending on the polarisation, the reflectance runs from 71 to 82%, a contrast of 12 points by the unrounded values.", "The absorption of a small sphere of it in water has no strong, clear peak between 0.5 and 5 eV, but rises to 115 μm² per μm³ by 5 eV. The sphere's plasmon needs ε₁ near −3.5 and a small ε₂."]}, "run_times": {"this_property": ["r²SCAN single point with independent-particle optics (11 atoms, 384 k-points, 118 bands, k·p interpolation between the k-points): 59 s on 16 vCPUs (AMD EPYC)."]}}